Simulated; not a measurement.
{"formula": "BiCo2F9", "space_group": "C2", "property": "effective masses", "method": {"name": "r²SCAN+U without spin–orbit coupling or phonons, as the bare bands' conductivity masses, averaged over each edge's carriers at 300 K", "program": "The DFT code and BoltzTraP2 26.3.1"}, "notes": ["A carrier's mass is the harmonic mean over directions.", "The distance to the next band is the least at one k-point, among the states within 0.1 eV of the edge.", "Spin–orbit coupling on its heavy atoms can change the masses markedly.", "The moments are held in their order, which a real crystal may have lost at 300 K. Another order, even of nearly the same energy, can halve or double a heavy mass.", "Values are capped at 50 mₑ. A heavier mass is only rough, and the interpolation's noise can make it far too light.", "These masses can depend strongly on the U, and with the same U two codes differed by a quarter in one of our tests. Real carriers in such a crystal may hop as small polarons, which are left out.", "Coordinates of k are in the reciprocal axes of the conventional cell.", "The remaining notes are on the crystal's structure and ground state.", "In our tests on five chlorides and bromides, the gap in r²SCAN with a U was up to 1.5 eV too narrow. We have tested no fluoride, whose gap may be several eV too narrow.", "r²SCAN+U can choose the wrong magnetic order, or give one to a crystal that really has none.", "With a U, an order of the d orbitals can distort a crystal far more than it really does."], "caution": "Some of these results are doubtful; see the notes after them.", "values": {"electron_mass_mₑ": "over 50", "electron_masses_by_direction_mₑ": {"at 14° from the normal to the bc plane": "over 50", "along b": "over 50", "at 14° from c": "over 50"}, "electron_density_of_states_mass_mₑ": 48, "effective_density_of_conduction_states_at_300_K_per_cm3": 8.5e+21, "conduction_bottom_at": "zone-boundary point k = (1, 0, −0.5)", "distance_to_the_next_conduction_band_of_its_spin_eV": 0.03, "hole_mass_mₑ": 3.9, "hole_masses_by_direction_mₑ": {"along b": 3.5, "at 9° from [101]": 3.6, "at 17° from [10−1]": 5.1}, "hole_density_of_states_mass_mₑ": 5.4, "effective_density_of_valence_states_at_300_K_per_cm3": 3.2e+20, "valence_top_at": "zone-boundary point k = (0.5, 0.5, 0)", "distance_to_the_next_valence_band_of_its_spin_eV": 0.63}, "structure": {"cell": {"a": 8.575, "b": 5.222, "c": 7.346, "beta": 90.66}, "sites": [["Bi", "2a", 0, 0, 0], ["Co", "4c", 0.1688, 0.4986, 0.3539], ["F", "2b", 0, 0.6259, 0.5], ["F", "4c", 0.0213, 0.3375, 0.2079], ["F", "4c", 0.1612, 0.7841, 0.1806], ["F", "4c", 0.1749, 0.8499, 0.8032], ["F", "4c", 0.1907, 0.1859, 0.5063]], "relaxed_in": "r²SCAN+U (U = 2.3 eV on Co)", "starting_structure": "a calculated one, made by putting other elements into a structure from the Materials Project or the Crystallography Open Database and relaxing it with the learned potential PET-OMat"}, "ground_state": {"method": "r²SCAN+U", "program": "dft", "energy_above_hull_meV_per_atom": 44, "magnetic_order": "antiferromagnetic"}, "notes_on_the_results": {"notes": ["The conduction band comes within 0.02 eV of its bottom at the zone-boundary point k = (0.5, 0.5, 0) too.", "Electrons, whose edge lies at the zone-boundary point k = (1, 0, −0.5): 270 mₑ at 14° from the normal to the bc plane, 280 along b and 710 at 14° from c, with a harmonic mean of 350. Their band comes within 0.02 eV of that edge at the zone-boundary point k = (0.5, 0.5, 0), where the gap counts as direct. Their density-of-states mass, with all bands and valleys, is 48.4 mₑ. At the edge's own wavevector, the next band of its spin lies 0.06 eV higher. Among the states within 0.1 eV of the edge, that vertical distance falls to about 0.03 eV.", "The valence band comes within 0.02 eV of its top at the zone-boundary point k = (0.5, 0.5, 0) too.", "The remaining notes are on the crystal's structure and ground state.", "The crystal's relaxation began in space group P321 with 12 atoms in the primitive cell, and didn't keep that symmetry."], "on_the_method": {"known_error": "We have no test on magnets or on bands as narrow as its electrons' and holes', whose masses depend strongly on the functional and the U, and whose real carriers often hop as small polarons."}}, "run_times": {"this_property": ["r²SCAN+U single point with band energies, 5 runs (12 atoms, 240 k-points, spin-polarised): from 47 s (bands at 134 k-points) to 81 s (bands at 320 k-points) on 16 vCPUs (AMD EPYC), summing to 4.8 min.", "BoltzTraP2, band interpolation and Boltzmann transport (12 atoms, 6 bands, 559 irreducible k-points): 15 s on 4 vCPUs (AMD EPYC).", "Together these used 78 vCPU-minutes."]}}